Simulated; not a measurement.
{"formula": "Mg2Sn2As3P", "space_group": "C2", "property": "phonon spectrum", "method": {"name": "harmonic phonons by finite displacements in r²SCAN+rVV10", "program": "The DFT code for the forces and phonopy 4.13 for the dynamical matrices, with our own scripts for the force constants, their interpolation and the sums", "known_error": "In our tests of r²SCAN on insulators without moments, the highest optical frequency at Γ, without any longitudinal shift, was typically 1.3% from the measured one (91 crystals) and the entropy at 298 K 1.2% (62), with nine in ten within about 6 and 4%, but one soft polar mode was 30% too low. Those tests had phonopy's usual interpolation, and not this one, which hasn't been tested against measurement. It's least sure for the softest sound waves, which it can make too stiff or too soft, and so for the displacements, above all in layers, chains or molecules."}, "notes": ["The force constants are from frozen waves at 6 distinct wavevectors, on a superlattice that is at least 12 Å across.", "The LO–TO splitting is from Born charges and ε∞ found by perturbation theory with r²SCAN.", "The optical frequencies at Γ are without the shift of the longitudinal modes.", "The sums over the modes are given whether or not the crystal survives to each temperature, and leave out anharmonicity and thermal expansion.", "An instability between the calculated wavevectors could be missed, as could a weak one to a uniform strain.", "The Debye temperature is that of a Debye spectrum with the same mean frequency, and can lie far from the usual one, which rests on the sound waves.", "Wavevectors q are in the reciprocal axes of the conventional cell.", "The values leave out spin–orbit coupling.", "The remaining notes are on the crystal's structure and ground state.", "The gap in r²SCAN+rVV10 is typically 20 to 30% too narrow, by our tests."], "values": {"has_imaginary_modes": false, "highest_frequency_cm-1": 360, "optical_frequencies_at_gamma_cm-1": [69, 70, 94, 97, 100, 106, 192, 194, 205, 207, 208, 227, 227, 242, 275, 284, 286, 289, 322, 339, 344], "highest_longitudinal_frequency_at_gamma_cm-1": 360, "frequencies_at_zone_boundary_cm-1": {"q = (1, 0, 1/2)": [47, 62, 69, 78, 81, 89, 101, 110, 111, 157, 174, 197, 210, 217, 224, 231, 258, 278, 279, 285, 289, 333, 342, 344], "q = (1/2, 1/2, 1/2)": [48, 50, 51, 54, 67, 72, 94, 99, 147, 165, 188, 200, 221, 226, 226, 227, 256, 282, 284, 286, 288, 323, 338, 344], "q = (1/2, 1/2, 0)": [49, 60, 68, 77, 82, 84, 106, 109, 114, 157, 179, 185, 209, 223, 228, 231, 253, 278, 281, 289, 291, 326, 338, 350], "q = (0, 0, 1/2)": [50, 61, 68, 73, 80, 86, 101, 109, 138, 142, 168, 187, 215, 222, 231, 231, 254, 277, 282, 287, 293, 325, 342, 343], "q = (1, 0, 0)": [54, 57, 60, 64, 70, 72, 77, 80, 116, 135, 206, 211, 222, 226, 226, 227, 264, 281, 283, 289, 294, 326, 341, 345]}, "dispersion_cm-1": {"(ζ, 0, 0)": {"ζ = 0": [0, 0, 0, 69, 70, 96, 97, 100, 106, 192, 194, 205, 207, 208, 227, 233, 242, 276, 284, 289, 291, 328, 344, 349], "ζ = 1/4*": [18, 18, 30, 69, 70, 92, 93, 96, 103, 188, 197, 200, 209, 214, 227, 232, 247, 276, 284, 289, 292, 328, 343, 348], "ζ = 1/2*": [35, 35, 58, 69, 69, 82, 85, 89, 97, 172, 201, 203, 215, 220, 227, 230, 255, 278, 283, 289, 292, 327, 342, 347], "ζ = 3/4*": [48, 49, 65, 66, 73, 76, 77, 83, 101, 151, 205, 209, 220, 224, 227, 228, 261, 280, 283, 289, 293, 326, 342, 345], "ζ = 1": [54, 57, 60, 64, 70, 72, 77, 80, 116, 135, 206, 211, 222, 226, 226, 227, 264, 281, 283, 289, 294, 326, 341, 345]}, "(0, ζ, 0)": {"ζ = 0": [0, 0, 0, 69, 70, 94, 97, 100, 105, 192, 194, 205, 207, 208, 227, 232, 243, 275, 284, 286, 301, 322, 339, 360], "ζ = 1/4*": [34, 35, 55, 74, 76, 85, 89, 109, 110, 183, 183, 197, 207, 216, 228, 231, 247, 277, 283, 285, 297, 323, 338, 357], "ζ = 1/2*": [55, 57, 61, 68, 86, 89, 106, 108, 116, 162, 168, 192, 207, 223, 230, 231, 254, 277, 281, 285, 294, 325, 337, 350], "ζ = 3/4*": [56, 60, 61, 72, 72, 79, 90, 91, 123, 143, 185, 202, 218, 225, 230, 230, 261, 281, 284, 286, 292, 327, 340, 344], "ζ = 1": [54, 57, 60, 64, 70, 72, 77, 80, 116, 135, 206, 211, 222, 226, 226, 227, 264, 281, 283, 289, 294, 326, 341, 345]}, "(0, 0, ζ)": {"ζ = 0": [0, 0, 0, 69, 70, 94, 97, 100, 107, 192, 194, 205, 207, 208, 227, 232, 242, 283, 284, 289, 289, 322, 344, 355], "ζ = 1/8*": [17, 22, 33, 71, 73, 88, 94, 101, 108, 186, 193, 200, 210, 213, 227, 231, 245, 283, 284, 288, 290, 322, 343, 354], "ζ = 1/4*": [33, 41, 58, 76, 77, 85, 92, 104, 110, 175, 183, 193, 214, 220, 226, 230, 250, 281, 283, 288, 290, 323, 342, 349], "ζ = 3/8*": [45, 55, 66, 74, 82, 85, 98, 109, 118, 160, 172, 189, 215, 223, 228, 231, 253, 278, 283, 287, 292, 324, 342, 345], "ζ = 1/2": [50, 61, 68, 73, 80, 86, 101, 109, 138, 142, 168, 187, 215, 222, 231, 231, 254, 277, 282, 287, 293, 325, 342, 343]}}, "density_of_states": {"bin_width_cm-1": 20, "percent_of_modes": [0, 1, 8, 12, 9, 4, 2, 2, 5, 6, 5, 13, 4, 2, 15, 0, 7, 5]}, "mean_frequency_cm-1": 189, "mean_frequency_by_element_cm-1": {"Mg": 245, "Sn": 135, "As": 161, "P": 270}, "debye_temperature_of_the_mean_frequency_K": 363, "widest_gap_cm-1": 21, "branch_groups": [{"branches": 16, "range_cm-1": [0, 234], "kinetic_energy_percent": {"As": 49, "Sn": 35, "Mg": 11}}, {"branches": 1, "range_cm-1": [242, 264], "kinetic_energy_percent": {"Mg": 43, "Sn": 21, "P": 19, "As": 18}}, {"branches": 4, "range_cm-1": [275, 301], "kinetic_energy_percent": {"Mg": 74, "As": 23}}, {"branches": 3, "range_cm-1": [322, 360], "kinetic_energy_percent": {"P": 63, "Mg": 31}}], "zero_point_energy_meV_per_atom": 35.2, "vibrational_free_energy_meV_per_atom": {"50 K": 34, "100 K": 30, "200 K": 12, "298 K": -17, "600 K": -149, "1000 K": -382}, "vibrational_entropy_J_per_K_mol_atoms": {"50 K": 4.3, "100 K": 11.6, "200 K": 24.0, "298 K": 32.7, "600 K": 49.4, "1000 K": 62.0}, "isochoric_heat_capacity_J_per_K_mol_atoms": {"50 K": 7.2, "100 K": 14.2, "200 K": 20.9, "298 K": 22.9, "600 K": 24.4, "1000 K": 24.7}, "isochoric_specific_heat_at_298_K_J_per_g_K": 0.339, "mean_on_site_force_constant_N_per_m": {"Mg": 97, "Sn": 173, "As": 142, "P": 150}, "rms_displacement_along_one_axis_at_298_K_Å": {"Mg": 0.119, "Sn": 0.102, "As": 0.105, "P": 0.103}, "rms_displacement_along_one_axis_at_0_K_Å": {"Mg": 0.061, "Sn": 0.04, "As": 0.044, "P": 0.052}, "rms_displacement_by_axis_at_298_K_Å": {"Mg": {"a": 0.122, "b": 0.118, "c": 0.118}, "Sn": {"a": 0.099, "b": 0.104, "c": 0.105}, "As": {"a": 0.107, "b": 0.104, "c": 0.104}, "P": {"a": 0.101, "b": 0.102, "c": 0.104}}}, "structure": {"cell": {"a": 13.186, "b": 6.044, "c": 6.004, "beta": 116.86}, "sites": [["Mg", "4c", 0.121, 0, 0.8629], ["Sn", "4c", 0.1242, 0.5105, 0.3777], ["As", "2a", 0, 0.2578, 0], ["As", "4c", 0.2502, 0.2579, 0.7533], ["P", "2b", 0, 0.7493, 0.5]], "relaxed_in": "r²SCAN+rVV10", "starting_structure": "a calculated one from the Open Quantum Materials Database"}, "ground_state": {"method": "r²SCAN+rVV10", "program": "dft", "energy_above_hull_meV_per_atom": 2, "magnetic_order": "none"}, "notes_on_the_results": {"notes": ["For the interpolation, each force constant, apart from the dipoles' part, which is summed by Ewald's method, is shared among its pair's periodic images, with weights that fall as the seventh power of their distance, and the shares are then adjusted to meet Born and Huang's conditions of rotational invariance and zero stress. That leaves the modes at the superlattice's own wavevectors as they were calculated.", "The zone's boundary is listed only where a wave doubles the cell. The softest mode there has 52% of its kinetic energy on Sn and 44% on As. As moves furthest.", "The dispersion's lines are in the reciprocal axes of the conventional cell, and run from Γ up to the wave that doubles the primitive cell. A point with * is interpolated, which is least sure for the lowest branches, and can make a real mode imaginary, or an imaginary one real. At ζ = 0 the longitudinal modes have their shift for that direction."]}, "run_times": {"this_property": ["r²SCAN+rVV10 single point (8 atoms, 128 k-points): 25 s on 4 vCPUs (AMD EPYC).", "r²SCAN+rVV10 single point, 113 runs: from 8 s (8 atoms, 128 k-points) to 27 s (16 atoms, 64 k-points) on 16 vCPUs (AMD EPYC), summing to 30 min.", "r²SCAN DFPT permittivity and Born charges with their ground state (8 atoms, 120 k-points, 8×8×8 k-mesh for the density and further k-points of its own for the field's response): 5.4 min on 16 vCPUs (Intel Xeon).", "phonopy, phonon spectrum and thermal properties from given force constants (8 atoms): 3 s on 4 vCPUs (AMD EPYC).", "phonopy, phonon spectrum and thermal properties from given force constants (8 atoms): 15 s on 1 vCPU (Intel Xeon).", "phonopy, phonon density of states from given force constants (8 atoms): 6 s on 1 vCPU (Intel Xeon).", "phonopy, phonon dispersion from given force constants (8 atoms): 1 s on 1 vCPU (Intel Xeon).", "Together these used 9.4 vCPU-hours."]}}